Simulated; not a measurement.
{"formula": "Ti4CN3", "space_group": "Pm-3m", "property": "phonon-limited electrical resistivity", "method": {"name": "Harmonic phonons and their coupling to the electrons by linear response in r²SCAN, without spin–orbit coupling, and then the Boltzmann equation, whose result our own script scales to the converged plasma energy", "program": "dft", "known_error": "In our tests it gave 0.35 to 1.6 times the measured resistivities of 37 compounds, and typically 0.85 times."}, "notes": ["The resistivity is the ordered model's. Scattering by disorder is left out, and can far outweigh the phonons', so the disordered alloy's may be many times higher.", "The mesh of phonons stands for a supercell 13 Å wide. The electrons' smearing of 0.4 eV, with which the phonons were calculated, can hide a weak charge-density wave.", "The wire is a square one along an edge of the cubic cell, whose walls scatter every electron diffusely. Wires in other directions may differ: in our two tests on cubic metals, they gave up to 7% more in NiAl, and about twice as much in ReO₃.", "In our tests on 20 superconductors, λ in r²SCAN was typically 1.5 times the value inferred from experiment."], "values": {"resistivity_300K_microohm_cm": 17, "resistivity_rise_300K_percent_per_K": 0.45, "resistivity_77K_microohm_cm": 1.2, "resistivity_of_8nm_wire_along_best_of_three_axes_300K_microohm_cm": 23, "current_weighted_mean_free_path_300K_nm": 4.7, "drude_lifetime_300K_fs": 6.6, "electronic_thermal_conductivity_by_wiedemann_franz_300K_W_per_m_K": 43, "plasma_energy_eV": 6.5, "root_mean_square_fermi_speed_1e6_m_per_s": 0.66, "states_of_both_spins_at_fermi_level_per_eV_per_atom": 0.36, "electron_phonon_coupling_lambda": 0.58, "transport_electron_phonon_coupling": 0.79, "phonon_energy_below_which_half_of_the_transport_coupling_lies_meV": 31, "phonon_energy_below_which_half_of_the_resistivity_at_77K_lies_meV": 23}, "structure": {"cell": {"a": 4.254}, "sites": [["Ti", "1a", 0, 0, 0], ["Ti", "3c", 0, 0.5, 0.5], ["C", "1b", 0.5, 0.5, 0.5], ["N", "3d", 0.5, 0, 0]], "relaxed_in": "r²SCAN", "starting_structure": "an ordered model of a disordered alloy, made by putting other elements into a structure from the Materials Project or the Crystallography Open Database and relaxing it with the learned potential PET-OMat"}, "ground_state": {"method": "r²SCAN", "program": "dft", "energy_above_hull_meV_per_atom": 5, "magnetic_order": "none"}, "notes_on_the_results": {"notes": ["In μΩ cm, the resistivity is 1207 times the transport coupling, λ_tr, over the square of the plasma energy in eV, times 0.82 for how fully 300 K excites the phonons, and times 0.95 for the rest: the current favours the states that scatter least, and the bands change within kT of the Fermi level. The rise with temperature and the value at 77 K are by Ziman's formula, which at 77 K lay 10 to 80% above the full Boltzmann equation in our tests.", "The mean free path isn't scaled to the converged plasma energy, and its convergence with the mesh for the Fermi surface wasn't checked. With an eighth of the points on the mesh for the Fermi surface, the resistivity comes out 10% higher, and the wire's differs by 7%. That is usually mostly the coarser mesh's own error, and no error bar. The full mesh's density of states is within 3% of the converged one. The phonons' own mesh wasn't refined. The phonons were calculated directly at none of the wavevectors that would double the primitive cell, so an instability there could be missed."]}, "run_times": {"this_property": ["r²SCAN single point, 2 runs (8 atoms): 5 s (108 k-points) and 7 s (1,024 k-points) on 4 vCPUs (Intel Xeon).", "r²SCAN relaxation (8 atoms, 500 k-points, 2 steps): 6 s on 4 vCPUs (AMD EPYC).", "r²SCAN DFPT electron–phonon coupling with its ground state, Boltzmann resistivity and Eliashberg equations (8 atoms, 9×9×9 k-mesh, 3×3×3 q-mesh, 20×20×20 fine k- and q-mesh): 34 min on 16 vCPUs (AMD EPYC).", "Together these used 9.1 vCPU-hours."]}}